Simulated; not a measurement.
{"material": "amorphous Sb₄₃S₅₇", "nominal_atomic_percent": {"S": 57.0, "Sb": 43.0}, "how_its_cells_were_made": "A learned potential (a NEP) cooled 6 melts of about 100 atoms (starting temperature 1200 K) at 0.7 K/ps, under 0.3 GPa, and another, PET-MAD, annealed them. VASP, in r²SCAN+rVV10 without spin, then relaxed each glass's atoms and volume at 0 K. The melts were cooled under a load, which was chosen to bring six trial glasses near their measured densities. So fast a quench leaves more disorder than a real glass has, and the composition may really crystallise or unmix.", "cell": "Number 1 of 6. One cell's values scatter about the glass's.", "atoms_in_the_cell": {"S": 56, "Sb": 42}, "structure": {"method": "A learned potential's quench, last relaxed in r²SCAN+rVV10 by our DFT code.", "cubic_cell_side_angstrom": 13.947, "positions_angstrom": {"S": [[7.99, 6.8, 1.79], [0.98, 2.62, 10.87], [8.18, 6.09, 8.59], [12.36, 13.12, 7.56], [8.4, 10.55, 13.61], [5.38, 5.13, 6.86], [4.63, 0.6, 1.57], [4.19, 7.55, 4.39], [6.81, 0.67, 12.76], [12.5, 1.59, 2.7], [6.48, 11.04, 6.21], [3.03, 10.43, 6.83], [3.98, 11.38, 3.43], [12.83, 12.35, 11.03], [9.05, 2.18, 1.9], [9.6, 12.58, 3.33], [3.58, 13.19, 12.45], [0.84, 8.63, 9.75], [7.36, 9.09, 8.87], [1.97, 13.86, 7.39], [4.87, 10.07, 13.66], [3.27, 5.3, 1.65], [6.28, 4.18, 13.85], [10.68, 7.46, 13.43], [8.78, 4.82, 5.33], [13.08, 9.43, 2.0], [11.66, 7.54, 8.97], [7.38, 7.9, 5.34], [13.43, 9.18, 5.94], [4.2, 8.52, 10.75], [0.67, 6.96, 3.46], [2.05, 7.96, 13.87], [5.58, 2.68, 4.22], [10.4, 4.75, 10.85], [13.45, 3.98, 4.48], [4.77, 12.51, 9.05], [2.59, 5.38, 9.87], [11.8, 1.61, 13.04], [4.22, 1.94, 9.96], [13.38, 12.97, 0.88], [10.6, 7.87, 3.95], [10.36, 1.39, 5.78], [7.15, 7.39, 12.22], [12.38, 2.98, 7.96], [11.57, 4.97, 1.72], [10.01, 10.23, 6.84], [6.66, 1.52, 7.2], [9.87, 10.58, 10.35], [10.04, 0.53, 9.9], [6.96, 9.83, 2.79], [2.37, 0.78, 4.26], [1.01, 5.85, 7.03], [0.64, 11.81, 4.2], [13.69, 5.18, 12.51], [7.08, 3.36, 10.32], [1.23, 2.23, 0.58]], "Sb": [[6.39, 0.87, 9.59], [3.47, 2.39, 2.79], [2.22, 9.89, 4.46], [2.18, 12.87, 2.56], [10.53, 12.74, 11.62], [2.49, 7.32, 8.4], [12.42, 0.19, 5.06], [9.56, 5.46, 0.43], [2.77, 13.8, 9.99], [11.71, 10.0, 8.7], [2.43, 10.28, 10.7], [11.13, 0.29, 1.1], [0.59, 11.87, 7.93], [8.23, 11.28, 8.18], [0.15, 4.83, 10.03], [1.75, 10.37, 13.58], [8.71, 13.57, 5.41], [12.48, 0.84, 9.37], [9.54, 6.98, 6.23], [13.07, 7.39, 0.37], [0.11, 2.38, 6.2], [13.19, 6.6, 5.46], [4.3, 7.46, 0.95], [5.13, 5.97, 12.44], [6.53, 11.41, 0.99], [9.65, 7.1, 10.39], [7.76, 0.3, 2.8], [1.85, 3.93, 12.89], [4.44, 1.38, 13.15], [4.66, 2.82, 6.49], [6.42, 5.64, 4.63], [2.66, 5.68, 4.06], [10.97, 3.41, 3.55], [4.18, 12.62, 6.59], [5.71, 8.83, 7.02], [9.05, 9.03, 1.73], [0.07, 0.51, 12.96], [7.98, 2.85, 12.66], [12.8, 10.2, 13.53], [6.29, 9.64, 11.66], [9.14, 3.83, 8.93], [11.84, 9.98, 4.22]]}}, "density": {"method": "The volume that VASP's r²SCAN+rVV10 gave after the learned potential's quench.", "known_error": "It was about 4% under the measured density in 32 chalcogenide glasses and films.", "g_per_cm3": 4.23}, "thermal_conductivity": {"method": "Calculated by the harmonic theory of Allen and Feldman, in r²SCAN+rVV10 without spin, by our plane-wave PAW DFT code. That relaxed the cell's atoms again at its volume, to 0.003 eV/Å, and found its force constants by perturbation theory, at 300 eV and Γ. They were interpolated to 4×4×4 wavevectors, with the long-ranged forces of the Born charges. A mode's diffusivity sums its couplings to the others by the heat flux, and we gave that sum's delta function a Gaussian's standard deviation of 0.47 meV, which is four spacings of the lower half of the modes. The modes have Bose–Einstein statistics, and the structure is frozen at every temperature. Anharmonicity, the long free paths of sound waves, any electrons' heat and a film's interfaces are left out.", "known_error": "It usually reads low, and it failed its check on changes. For about 35 chalcogenide glasses and films at room temperature, it gave a median of about 0.75 of the measured value, and 0.6 to 1.15 for eight in ten. Most bulk selenides read about 0.7, as did Ge₂Sb₂Te₅, the best-measured film, while one laboratory's films and two Te-rich glasses mostly read high. It followed the changes among bulk Ge–Ga–Se glasses, but among like tellurides it did worse than assuming none. Other temperatures are unchecked, and many such glasses soften or crystallise below 600 K.", "at_300_k_w_per_m_k": 0.219, "along_x_y_and_z_at_300_k_w_per_m_k": [0.208, 0.217, 0.232], "by_temperature_w_per_m_k": {"100 K": 0.17, "150 K": 0.195, "200 K": 0.208, "250 K": 0.215, "300 K": 0.219, "400 K": 0.224, "500 K": 0.226, "600 K": 0.227}}, "dielectric_response": {"method": "Perturbation theory in r²SCAN+rVV10 by our DFT code, on one shifted k-point, with the ions' part from the harmonic modes at Γ. One soft mode can dominate that part in a cell.", "known_error": "These weren't checked against measurements, and defect levels in a quenched cell's gap can inflate them. In 99 chalcogenide cells the electronic constant was a median 6% above that of a method in VASP, and the static one 9%. In this cell, the program warned that the k-points may be too few for this response.", "electronic_dielectric_constant": 9.68, "static_dielectric_constant": 29.9, "mean_born_charges_e": {"S": -2.3, "Sb": 3.06}}, "run_times": ["r²SCAN+rVV10 relaxation, perturbation theory with a field and Allen–Feldman sums in our DFT code (98 atoms): 600 s on 16 vCPUs (AMD EPYC)."]}